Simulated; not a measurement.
{"material": "amorphous Al₅₇Si₃₃Y₁₀ oxide", "family": "silicate glasses and oxynitrides", "design": {"base": "Al", "second": "Y", "second_percent": 10, "third": "Si", "third_percent": 33, "fourth": null, "fourth_percent": 0, "nitrogen": 0}, "nominal_atomic_percent": {"Al": 21.39, "O": 62.48, "Si": 12.38, "Y": 3.75}, "method": "One cell of this glass, which learned potentials quenched from the melt and DFT then relaxed. One cell's values scatter about the glass's. Springs kept the hot anions from pairing. So fast a quench leaves more disorder than a real glass has, and the composition may really crystallise or unmix. VASP then calculated the cells in r²SCAN+rVV10 at one k-point, without spin. A cell counts as relaxed if no force is over 0.15 eV/Å. A learned potential proposes how the ions follow a strain or a field, and directions in which it slides are pinned. That can leave one cell's modulus a fifth too high. The moduli are Voigt's averages, an upper bound. Neighbours are counted within 1.32 times the cation's usual distance to its three nearest anions, and their means are over the cations. The mean bond length averages each kind of bond's median. The formation energy is from the elements' crystals and molecules, whose runs had their own cutoff and k-meshes, with no correction. The electrons' responses are plain r²SCAN's. The spectrum is of independent electrons on a finer mesh, with the empty bands raised by HSE06's shift. Tauc's line is fitted where α is 30,000 to 200,000 per cm, and no gap is given where it ends well below the cells' lowest transitions. The index is at 633 nm, from ε∞ in a finite field, with that spectrum's dispersion.", "check_against_measurements": {"summary": "Against measurements on dense films and bulk glasses of oxides and oxynitrides, this method's mean error, and its root-mean-square error in a change, were: density 1% low and 5% (45 cases); Young's modulus 18% low and 21% (29 cases); index 1% high and 3% (34 cases); dielectric constant κ 3% low and 37% (76 cases); Tauc gap 13% low and 23% (31 cases, and 1 with no value). Over amorphous materials of all sorts, they were 1% high and 2% for 50 bond lengths, and 1% high and 13% for 53 coordination numbers. No formation energy or thermal conductivity was compared.", "properties": {"density": {"bar": "met", "least_change_taken_as_resolved": "12%"}, "Young's modulus": {"bar": "missed, with an error in a change of 21% (23% among films), against a bar of 11% and 64% for predicting no change", "least_change_taken_as_resolved": "26%"}, "refractive index": {"bar": "missed, with an error in a change of 4.1% among films, against a bar of 3.5% and 19% for predicting no change", "least_change_taken_as_resolved": "7%"}, "dielectric constant κ": {"bar": "missed, with an error in a change of 37% (45% among films), against a bar of 15% and 90% for predicting no change", "least_change_taken_as_resolved": "57%"}, "Tauc gap": {"bar": "missed, with an error in a change of 23%, against a bar of 9% and 39% for predicting no change", "least_change_taken_as_resolved": "26%"}, "mean bond length": {"bar": "missed, with an error in a change of 2.7% among films, against a bar of 2% and 22% for predicting no change", "least_change_taken_as_resolved": "4%"}, "mean coordination number": {"bar": "missed, with an error in a change of 13% (15% among films), against a bar of 10% and 69% for predicting no change", "least_change_taken_as_resolved": "17%"}}}, "atoms_in_the_cell": {"Al": 22, "O": 63, "Si": 12, "Y": 4}, "density_g_per_cm3": 3.026, "youngs_modulus_gpa": 106.817, "mean_coordination": 4.526, "mean_bond_length_angstrom": 1.839, "formation_energy_ev_per_atom": -3.184, "static_dielectric_constant": 7.674, "refractive_index": 1.63, "tauc_gap_ev": 5.933, "bulk_modulus_gpa": 79.382, "shear_modulus_gpa": 41.865, "electronic_dielectric_constant": 2.618, "hse06_gap_between_levels_at_gamma_ev": 5.33, "failures": [], "structure_from_the_learned_potential": {"cubic_cell_side_angstrom": 10.805, "positions_angstrom": {"Al": [[8.29, 6.922, 6.62], [4.716, 5.626, 8.137], [4.198, 7.71, 1.847], [7.821, 6.627, 4.081], [1.025, 3.589, 10.572], [2.453, 7.264, 3.905], [7.595, 5.573, 9.207], [9.129, 9.766, 5.485], [10.094, 1.743, 1.053], [6.482, 9.349, 7.154], [9.31, 6.604, 1.176], [8.387, 3.628, 0.259], [1.552, 3.337, 7.599], [8.766, 9.369, 2.518], [3.784, 1.884, 4.676], [5.713, 7.631, 10.472], [0.626, 7.562, 6.132], [1.858, 4.168, 4.658], [1.851, 1.987, 2.358], [6.467, 5.402, 1.788], [2.486, 0.53, 0.136], [2.646, 8.489, 9.816]], "O": [[4.384, 7.401, 3.705], [0.883, 4.416, 8.953], [8.246, 2.113, 1.245], [1.425, 1.936, 0.282], [7.384, 9.944, 5.785], [4.427, 6.657, 6.753], [2.354, 0.271, 1.923], [5.141, 4.089, 7.357], [5.906, 6.269, 9.31], [5.538, 4.038, 1.4], [8.031, 5.225, 0.984], [5.69, 6.885, 1.281], [2.526, 6.986, 1.857], [7.933, 5.432, 7.522], [0.283, 0.455, 8.794], [0.093, 1.977, 2.564], [9.36, 8.325, 1.275], [2.926, 2.682, 8.456], [8.771, 1.615, 8.265], [2.155, 8.991, 3.473], [10.042, 0.206, 6.332], [1.53, 9.801, 10.373], [9.263, 6.151, 2.978], [6.866, 7.125, 5.542], [0.795, 6.671, 7.609], [10.121, 3.298, 0.148], [3.394, 2.596, 1.847], [5.506, 1.94, 8.582], [3.114, 8.553, 8.181], [5.808, 1.605, 2.26], [0.629, 6.818, 4.477], [7.605, 3.878, 9.565], [3.953, 0.349, 10.097], [9.767, 8.226, 6.185], [6.644, 5.471, 3.495], [7.69, 8.248, 3.41], [3.895, 0.234, 4.1], [7.729, 8.181, 7.922], [4.455, 9.44, 2.236], [2.158, 4.658, 0.527], [0.088, 5.94, 1.082], [0.134, 4.262, 4.217], [10.073, 0.133, 0.459], [2.126, 2.429, 4.167], [7.085, 8.671, 10.368], [9.097, 5.911, 5.313], [4.911, 9.077, 6.247], [4.758, 3.231, 3.962], [0.247, 2.358, 6.998], [4.057, 8.161, 10.768], [2.378, 7.96, 5.78], [8.396, 2.658, 5.466], [8.762, 6.734, 9.898], [9.564, 10.264, 3.861], [6.515, 0.775, 10.66], [1.596, 6.978, 10.106], [2.184, 4.259, 6.329], [9.744, 9.119, 9.377], [3.151, 5.599, 8.775], [7.46, 10.495, 2.146], [4.223, 1.844, 6.313], [5.867, 10.183, 8.508], [2.845, 5.467, 4.063]], "Si": [[6.993, 0.985, 1.369], [10.724, 10.234, 9.998], [5.438, 0.552, 9.486], [4.333, 2.642, 7.682], [4.868, 2.928, 2.324], [3.688, 8.126, 6.753], [10.15, 1.144, 7.655], [3.159, 10.109, 2.981], [10.245, 5.716, 4.185], [1.607, 5.921, 8.744], [8.365, 8.28, 9.494], [1.622, 6.131, 0.821]], "Y": [[7.546, 3.105, 7.344], [5.903, 9.211, 4.142], [10.116, 1.884, 4.702], [4.93, 5.505, 4.84]]}}, "structure_relaxed_by_dft": {"cubic_cell_side_angstrom": 10.798, "positions_angstrom": {"Al": [[8.304, 6.914, 6.631], [4.711, 5.618, 8.141], [4.204, 7.707, 1.847], [7.813, 6.627, 4.092], [1.019, 3.589, 10.561], [2.455, 7.257, 3.898], [7.588, 5.568, 9.212], [9.126, 9.76, 5.478], [10.096, 1.743, 1.038], [6.481, 9.315, 7.149], [9.301, 6.601, 1.171], [8.375, 3.624, 0.271], [1.558, 3.333, 7.59], [8.75, 9.359, 2.511], [3.782, 1.88, 4.679], [5.709, 7.635, 10.465], [0.629, 7.562, 6.118], [1.861, 4.164, 4.652], [1.844, 1.983, 2.365], [6.462, 5.404, 1.791], [2.484, 0.537, 0.133], [2.644, 8.491, 9.81]], "O": [[4.385, 7.401, 3.705], [0.889, 4.414, 8.94], [8.243, 2.105, 1.247], [1.404, 1.931, 0.27], [7.386, 9.932, 5.789], [4.427, 6.651, 6.758], [2.347, 0.273, 1.916], [5.144, 4.082, 7.366], [5.904, 6.272, 9.304], [5.515, 4.053, 1.396], [8.026, 5.222, 0.995], [5.695, 6.887, 1.278], [2.535, 6.979, 1.857], [7.953, 5.425, 7.533], [0.29, 0.442, 8.771], [0.089, 1.977, 2.559], [9.344, 8.321, 1.265], [2.928, 2.67, 8.452], [8.767, 1.614, 8.267], [2.158, 8.98, 3.46], [10.022, 0.218, 6.315], [1.532, 9.799, 10.37], [9.249, 6.156, 2.976], [6.876, 7.12, 5.559], [0.789, 6.671, 7.597], [10.107, 3.304, 0.141], [3.375, 2.598, 1.83], [5.512, 1.921, 8.583], [3.094, 8.552, 8.17], [5.796, 1.616, 2.247], [0.632, 6.823, 4.461], [7.58, 3.876, 9.578], [3.956, 0.338, 10.102], [9.764, 8.226, 6.177], [6.638, 5.467, 3.502], [7.675, 8.239, 3.406], [3.89, 0.234, 4.095], [7.734, 8.169, 7.932], [4.459, 9.439, 2.224], [2.154, 4.654, 0.523], [0.089, 5.942, 1.094], [0.138, 4.262, 4.21], [10.052, 0.136, 0.442], [2.124, 2.423, 4.166], [7.086, 8.667, 10.377], [9.103, 5.915, 5.314], [4.908, 9.071, 6.238], [4.74, 3.234, 3.954], [0.246, 2.367, 6.992], [4.053, 8.153, 10.761], [2.38, 7.948, 5.764], [8.376, 2.679, 5.46], [8.761, 6.721, 9.914], [9.552, 10.245, 3.85], [6.524, 0.754, 10.652], [1.591, 6.98, 10.101], [2.195, 4.255, 6.322], [9.754, 9.1, 9.365], [3.148, 5.603, 8.777], [7.44, 10.489, 2.165], [4.237, 1.836, 6.311], [5.857, 10.145, 8.505], [2.844, 5.462, 4.052]], "Si": [[6.987, 0.984, 1.371], [10.724, 10.225, 9.987], [5.441, 0.531, 9.483], [4.342, 2.63, 7.685], [4.849, 2.934, 2.314], [3.685, 8.121, 6.747], [10.147, 1.148, 7.644], [3.159, 10.104, 2.97], [10.24, 5.718, 4.174], [1.602, 5.925, 8.737], [8.37, 8.273, 9.508], [1.623, 6.131, 0.822]], "Y": [[7.549, 3.115, 7.346], [5.9, 9.224, 4.135], [10.088, 1.896, 4.684], [4.926, 5.496, 4.844]]}}, "run_times": ["melt and quench on the learned potential PET-MAD-S 1.6 (with VASP's single points, to correct its pressure), 6 runs (96 to 104 atoms): 2,626 to 3,083 s each on 4 vCPUs (Intel Xeon).", "r²SCAN+rVV10 relaxation in VASP, 6 runs (96 to 104 atoms): 202 to 407 s each on 16 vCPUs (AMD EPYC, Intel Xeon).", "r²SCAN response to a field in VASP, 4 runs (96 to 101 atoms): 778 to 1,209 s each on 16 vCPUs (AMD EPYC, Intel Xeon).", "r²SCAN+rVV10 force constants in VASP, 4 runs (96 to 101 atoms): 399 to 796 s each on 16 vCPUs (AMD EPYC, Intel Xeon).", "r²SCAN+rVV10 elastic constants in VASP, 6 runs (96 to 104 atoms): 599 to 1,033 s each on 16 vCPUs (AMD EPYC, Intel Xeon).", "HSE06 levels in VASP, 4 runs (96 to 101 atoms): 95 to 187 s each on 16 vCPUs (AMD EPYC, Intel Xeon).", "r²SCAN optical spectrum in VASP, 4 runs (96 to 101 atoms): 438 to 586 s each on 16 vCPUs (AMD EPYC)."]}